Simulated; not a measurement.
{"formula": "LaIn2Bi2", "space_group": "Cmcm", "property": "relaxed structure and formation energy", "method": {"name": "r²SCAN+rVV10", "program": "dft"}, "notes": ["A learned potential took the relaxation's first steps, and DFT finished it. No distortion of lower symmetry was looked for, except any that an order of spins or orbitals brings, so the crystal may be unstable against one.", "The values with spin–orbit coupling rest on a further run, with no atom moved. All the others leave it out.", "The hull is built from a list of measured and predicted phases of these elements, in the same method. Most of those were relaxed by a learned potential and then loosely by DFT, which in a few left the potential's cell as it was.", "Without spin–orbit coupling, which lowers free atoms of Tl, Pb, Bi and Po, the cohesive energy is too high.", "The states at the Fermi level are averaged over about 0.1 eV.", "A label such as In1 counts that element's sites, in the structure's order.", "The formation energy is relative to double hcp La, fcc In and rhombohedral Bi.", "Our list of phases has no other structure of this formula, so none was compared."], "structure": {"cell": {"a": 4.678, "b": 27.748, "c": 4.55}, "sites": [["La", "4c", 0, 0.1559, 0.25], ["In", "4c", 0, 0.5442, 0.25], ["In", "4c", 0, 0.957, 0.25], ["Bi", "4c", 0, 0.3679, 0.25], ["Bi", "4c", 0, 0.7498, 0.25]], "relaxed_in": "r²SCAN+rVV10", "before_relaxation": {"source": "a calculated one from the Alexandria database", "space_group": "Cmcm", "cell": {"a": 4.73, "b": 27.865, "c": 4.62}, "sites": [["La", "4c", 0, 0.1558, 0.25], ["In", "4c", 0, 0.5459, 0.25], ["In", "4c", 0, 0.9555, 0.25], ["Bi", "4c", 0, 0.3647, 0.25], ["Bi", "4c", 0, 0.7497, 0.25]]}}, "values": {"formation_energy_eV_per_atom": -0.515, "energy_above_hull_meV_per_atom": 23, "cohesive_energy_eV_per_atom": 3.44, "band_gap_eV": 0.0, "states_at_fermi_level_per_eV_per_atom": 0.4, "unenhanced_sommerfeld_coefficient_mJ_per_K2_per_mol_of_atoms": 0.95, "density_g_per_cm3": 8.85, "volume_Å3_per_atom": 29.53, "magnetic_order": "none", "formation_energy_with_spin_orbit_eV_per_atom": -0.518, "band_gap_with_spin_orbit_eV": 0.0, "states_at_fermi_level_with_spin_orbit_per_eV_per_atom": 0.46, "dimensions_of_bonding": 3, "is_polar": false, "nearest_neighbours_Å": {"Bi–Bi": 3.26, "In–In": 3.26, "La–Bi": 3.33}, "neighbours": {"La": "8 Bi (4 at 3.33, 2 at 3.47 and 2 at 3.50 Å) and 4 In (2 at 3.87 and 2 at 3.88 Å) [distorted cuboctahedron]", "In1": "8 In (4 at 3.26, 2 at 3.35 and 2 at 3.37 Å), 2 Bi at 3.33 Å and 2 La at 3.88 Å [cuboctahedron]", "In2": "8 In (4 at 3.26, 2 at 3.30 and 2 at 3.37 Å), 2 Bi at 3.40 Å and 2 La at 3.87 Å [cuboctahedron]", "Bi1": "4 La at 3.33 Å and 4 In (2 at 3.33 and 2 at 3.40 Å)", "Bi2": "4 Bi at 3.26 Å and 4 La (2 at 3.47 and 2 at 3.50 Å)"}, "lowest_mixture_of_other_formulas": [{"formula": "InBi", "space_group": "F-43m", "share_of_atoms": 0.4, "formation_energy_eV_per_atom": -0.04, "structure_is_from": "the Materials Project"}, {"formula": "LaBi", "space_group": "Fm-3m", "share_of_atoms": 0.4, "formation_energy_eV_per_atom": -1.305, "structure_is_from": "the Materials Project"}, {"formula": "In", "share_of_atoms": 0.2}], "energy_above_that_mixture_meV_per_atom": 23}, "notes_on_the_results": {"notes": ["The InBi in the mixture lies 13 meV per atom below a measured form, which is in space group P4/nmm (COD 9008957).", "The relaxed crystal is itself among the listed phases, one from Alexandria.", "No moments survive from a start with parallel spins."], "on_the_method": {"known_error": "On compounds with a large volume per atom in our tests, it missed measured formation enthalpies by 0.06 eV per atom and volumes by 1.7% on average. Its competing phases and elements may have used any of our builds. Put on one zero, their energies agreed within 0.13 meV per atom in nine of ten, but about one magnetic run in fifty ended in another state."}}, "run_times": {"relaxation_and_ground_state": ["The learned potential PET-MAD, first guess at the structure, which DFT may not use (10 atoms): 11 s on 4 vCPUs (Intel Xeon).", "r²SCAN+rVV10 single point, 4 runs (10 atoms): from 9 s (120 k-points, light settings) to 19 s (288 k-points) on 4 vCPUs, summing to 60 s.", "r²SCAN+rVV10 relaxation, 2 runs (10 atoms): 43 s (120 k-points, 8 steps) and 51 s (288 k-points, 6 steps) on 4 vCPUs.", "r²SCAN+rVV10 single point with band energies (10 atoms, 144 k-points, bands at 166 k-points): 10 s on 16 vCPUs (AMD EPYC).", "r²SCAN+rVV10 single point with density of states (10 atoms, 72 k-points, 576-point k-mesh for the density of states): 17 s on 4 vCPUs (Intel Xeon 6975P-C).", "r²SCAN+rVV10+SOC single point with density of states (10 atoms, 72 k-points, 576-point k-mesh for the density of states): 4 s on one H100 GPU.", "Together these used 15 vCPU-minutes and 4 s of an H100."]}}